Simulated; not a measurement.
{"formula": "C13H10N2O6S", "space_group": "P-1", "property": "Bader charges", "method": {"name": "r²SCAN+rVV10, with Bader's analysis of the density", "program": "our DFT code", "known_error": "In our tests on over 100 crystals, our DFT code's and VASP's mean charges of an element differed by 0.01 e in the median, and by about 0.3 e at most, in perchlorates, where our DFT code's match a calculation with all the electrons."}, "notes": ["Sites are numbered by element in the order of the structure's list, and are given only where an element's atoms differ by 0.05 e or more.", "A Bader charge is not an oxidation state: in a salt it's usually smaller, and in an alloy it also counts how the atoms share the space.", "Our own script averages the atoms' charges, and gives any maximum of the density on a bond between two like atoms of a non-metal or metalloid to those atoms.", "The remaining notes are on the crystal's structure and ground state.", "In a crystal of molecules, the gap in r²SCAN+rVV10 was typically 35 to 45% narrower than by G₀W₀ in our tests."], "values": {"mean_charges_e": {"C": 0.16, "H": 0.2, "O": -1.03, "N": -0.54, "S": 3.2}, "charges_of_unlike_sites_e": {"C1": -0.01, "C2": 0.4, "C3": 0.02, "C4": -0.01, "C5": 0.01, "C6": -0.01, "C7": 1.62, "C8": -0.2, "C9": -0.03, "C10": 0.03, "C11": 0.03, "C12": 0.02, "C13": 0.22, "H1": 0.09, "H2": 0.12, "H3": 0.52, "H4": 0.08, "H5": 0.13, "H6": 0.12, "H7": 0.07, "H8": 0.09, "H9": 0.66, "H10": 0.11, "O1": -1.38, "O2": -0.49, "O3": -1.38, "O4": -1.26, "O5": -1.23, "O6": -0.48, "N1": -1.46, "N2": 0.39}, "mean_basin_volumes_Å3": {"C": 10.0, "H": 5.2, "O": 16.5, "N": 10.2, "S": 5.5}}, "structure": {"cell": {"a": 6.848, "b": 9.681, "c": 9.886, "alpha": 102.15, "beta": 100.42, "gamma": 98.68}, "sites": [["C", "2i", 0.0138, 0.0587, 0.3199], ["C", "2i", 0.0545, 0.2816, 0.4974], ["C", "2i", 0.0605, 0.8565, 0.5759], ["C", "2i", 0.1975, 0.1058, 0.2894], ["C", "2i", 0.1983, 0.3044, 0.9172], ["C", "2i", 0.2367, 0.3306, 0.4624], ["C", "2i", 0.2527, 0.9155, 0.5442], ["C", "2i", 0.2781, 0.388, 0.834], ["C", "2i", 0.308, 0.2429, 0.3602], ["C", "2i", 0.3195, 0.228, 0.9876], ["C", "2i", 0.4005, 0.6797, 0.1099], ["C", "2i", 0.4781, 0.3974, 0.8202], ["C", "2i", 0.4819, 0.7629, 0.0278], ["H", "2i", 0.0763, 0.0461, 0.7362], ["H", "2i", 0.0446, 0.3004, 0.9305], ["H", "2i", 0.1532, 0.6846, 0.3828], ["H", "2i", 0.2541, 0.0367, 0.2106], ["H", "2i", 0.2602, 0.1623, 0.0524], ["H", "2i", 0.2438, 0.6716, 0.1165], ["H", "2i", 0.3203, 0.4384, 0.5149], ["H", "2i", 0.4508, 0.2819, 0.3352], ["H", "2i", 0.4647, 0.0817, 0.5876], ["H", "2i", 0.4595, 0.5333, 0.2407], ["O", "2i", 0.0249, 0.4769, 0.1718], ["O", "2i", 0.1902, 0.8543, 0.9856], ["O", "2i", 0.2477, 0.5925, 0.7047], ["O", "2i", 0.3298, 0.8483, 0.4523], ["O", "2i", 0.3382, 0.0463, 0.6186], ["O", "2i", 0.4157, 0.8979, 0.8645], ["N", "2i", 0.0192, 0.6334, 0.3978], ["N", "2i", 0.353, 0.8438, 0.9535], ["S", "2i", 0.1188, 0.4842, 0.7448]], "relaxed_in": "r²SCAN+rVV10", "starting_structure": "a measured one from the Crystallography Open Database"}, "ground_state": {"method": "r²SCAN+rVV10", "program": "our DFT code", "energy_above_hull_meV_per_atom": 337, "magnetic_order": "none"}, "notes_on_the_results": {"notes": ["The remaining notes are on the crystal's structure and ground state.", "Its volume ends 7% smaller than in the measured structure from which it began. The calculation leaves out thermal and zero-point expansion."]}, "run_times": {"this_property": ["Our DFT code, r²SCAN+rVV10 single point with Bader charges (64 atoms, 72 k-points): 36 s on 16 vCPUs (AMD EPYC)."]}}